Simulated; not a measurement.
{"formula": "ScNi2Ga2", "space_group": "I4/mmm", "property": "orbital make-up of the electronic states", "method": {"name": "r²SCAN, with Löwdin's projections of the states", "program": "our DFT code", "known_error": "In our tests on 61 crystals, our DFT code and VASP agreed within 0.05 eV on a centre and 1 point on a share nine times in ten, but another choice of orbitals often changes a share by 10 to 60% of itself, and typically moves a centre by 0.1 eV, or by 0.3 for an early metal's d and 0.7 for a metal's p."}, "notes": ["Our DFT code projects the states on free atoms' orbitals, made orthogonal by Löwdin's method, and our own script averages over energy, so counts and shares are approximate.", "A shell's centre is the mean energy of the middle 80% of its filled states, over all its element's atoms, and its marks are the means around their 10% and 90% points. Its count includes its share of the bonds, so a formally empty shell has one too.", "Energies are from the Fermi level, and states are counted down to −12 eV, or −17 for Sc 3d, Ga 4s and Ga 4p. A shell may have gaps between its marks, so its centre is a mean and needn't be a level. Weight in a distant band can pull a mark far out, and the centre too.", "Densities of states are of both spins, and are converged to about 5%, except beside narrow peaks and in dips. Those at the Fermi level are averaged over about 0.1 eV, so beside a steep edge they take in its tail.", "The rest of the states lies in shells that aren't named, such as most elements' outer s, or in no orbital, as between the atoms. Most metals' empty p shells aren't projected on, so their neighbours' counts and shares take in part of that weight.", "The d shell of Sc is wide enough to take in part of the neighbours' states, so its weight in the filled states and at the Fermi level can be too high."], "values": {"filled_shells": {"Sc 3d": {"electrons_per_atom": 1.7, "centre_eV": -2.01, "lower_mark_eV": -5.7, "upper_mark_eV": -0.2}, "Ni 3d": {"electrons_per_atom": 8.9, "centre_eV": -2.1, "lower_mark_eV": -3.4, "upper_mark_eV": -1.1}, "Ga 4s": {"electrons_per_atom": 1.2, "centre_eV": -7.03, "lower_mark_eV": -9.7, "upper_mark_eV": -3.0}, "Ga 4p": {"electrons_per_atom": 2.5, "centre_eV": -3.28, "lower_mark_eV": -7.3, "upper_mark_eV": -0.6}}, "states_at_the_fermi_level_per_eV_per_atom": 0.62, "mean_states_per_eV_per_atom_in_ranges_from_the_fermi_level": {"−1.5 to 0 eV": 0.74, "−0.3 to 0 eV": 0.62, "0 to 0.3 eV": 0.71, "0 to 1.5 eV": 0.55}, "shares_at_the_fermi_level_percent": {"Ni 3d": 33, "Sc 3d": 30, "Ga 4p": 30, "Ga 4s": 2, "the rest": 6}, "states_at_the_fermi_level_per_eV_per_atom_of_its_element": {"Sc 3d": 0.93, "Ni 3d": 0.51, "Ga 4s": 0.032, "Ga 4p": 0.46}}, "structure": {"cell": {"a": 3.816, "c": 20.376}, "sites": [["Sc", "4e", 0, 0, 0.1237], ["Ni", "4d", 0, 0.5, 0.25], ["Ni", "4e", 0, 0, 0.4313], ["Ga", "4c", 0, 0.5, 0], ["Ga", "4e", 0, 0, 0.3187]], "relaxed_in": "r²SCAN", "starting_structure": "a calculated one from the Alexandria database"}, "ground_state": {"method": "r²SCAN", "program": "our DFT code", "energy_above_hull_meV_per_atom": 84, "magnetic_order": "none"}, "notes_on_the_results": {"notes": ["Within 1.5 eV of the Fermi level the density of states, per eV and atom and averaged over about 0.1 eV, is highest (1.91) at the lower end of that range. Within 1.5 eV of the Fermi level it is lowest (0.43) at +1.05 eV."]}, "run_times": {"this_property": ["Our DFT code, r²SCAN single point with density of states (10 atoms, 10×10×10 k-mesh, 18×18×18 k-mesh for the density of states): 23 s on 16 vCPUs (AMD EPYC)."]}}